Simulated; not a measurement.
{"formula": "Am2Zr7O16", "space_group": "R-3", "property": "relaxed structure and formation energy", "method": {"name": "r²SCAN", "program": "dft", "known_error": "On compounds of Pa to Cm in our tests, with or without rVV10, it missed over 50 measured formation enthalpies by 0.07 to 0.08 eV per atom and 147 volumes by 2.2% on average."}, "notes": ["DFT took every step of the relaxation. No distortion of lower symmetry was looked for, except any that an order of spins or orbitals brings, so the crystal may be unstable against one.", "The values with spin–orbit coupling rest on a further run, with no atom moved and the spins started along c. All the others leave it out. With Pa to Cm we haven't tested the coupling's effect on the formation energy against measurement, and it can differ much between functionals and between programs.", "The hull is built from a list of measured and predicted phases of these elements, in the same method. Most of those were relaxed by a learned potential and then loosely by DFT, which in a few left the potential's cell as it was.", "In our tests the cohesive energies of 22 transition metals missed by 0.4 eV per atom on average, and a compound carries its elements' errors in proportion.", "In our tests the cohesive energies of Th to Cm missed by up to 1 eV per atom.", "The density takes Am's mass number as 243.", "A label such as Zr1 counts that element's sites, in the structure's order.", "Our list of phases has no other structure of this formula, so none was compared.", "Nearly all the compounds of Am from which the hull is built are copies of like elements' compounds, so a missing competing phase is likelier than usual.", "A partly filled 5f shell has several states in r²SCAN, and a calculation can end in one that is up to 0.1 eV per atom above the lowest, with another gap and another ranking of the magnetic orders. In our tests against measurement, r²SCAN bound trivalent americium too weakly, by about 0.8 eV for each Am atom, and tetravalent by 0.4. So it can make americium divalent where it really isn't.", "The moments on americium are the spins alone, without the orbital moment. In trivalent americium, the usual kind, the orbital moment cancels the spin, so americium may really have no moment.", "Americium has no stable isotope, so this crystal is radioactive.", "Its two gaps alone don't show whether spin–orbit coupling has inverted the bands.", "With spin–orbit coupling a gap in r²SCAN is usually too narrow, unless the bands are inverted, so it needn't be nearer the real one than the gap without.", "r²SCAN can choose the wrong magnetic order, or give one to a crystal that really has none."], "caution": "Some of these results are doubtful; see the notes after them.", "structure": {"cell": {"a": 6.418, "c": 26.828}, "sites": [["Am", "6c", 0, 0, 0.3335], ["Zr", "3a", 0, 0, 0], ["Zr", "18f", 0.0013, 0.3728, 0.8848], ["O", "6c", 0, 0, 0.2366], ["O", "6c", 0, 0, 0.4275], ["O", "18f", 0.0072, 0.2811, 0.9579], ["O", "18f", 0.0139, 0.2904, 0.1367]], "relaxed_in": "r²SCAN", "before_relaxation": {"source": "a guess, made by putting other elements into another crystal's structure, with its cell estimated from like compounds, by learned potentials and a fit to DFT's volumes", "space_group": "R-3", "cell": {"a": 6.406, "c": 26.793}, "sites": [["Am", "6c", 0, 0, 0.3331], ["Zr", "3a", 0, 0, 0], ["Zr", "18f", 0.001, 0.373, 0.8852], ["O", "6c", 0, 0, 0.2372], ["O", "6c", 0, 0, 0.4265], ["O", "18f", 0.0081, 0.2841, 0.9586], ["O", "18f", 0.0142, 0.292, 0.1365]]}}, "values": {"formation_energy_eV_per_atom": -3.621, "energy_above_hull_meV_per_atom": 1, "cohesive_energy_eV_per_atom": 7.22, "band_gap_eV": 0.28, "gap_is_direct": false, "least_direct_gap_eV": 0.31, "density_g_per_cm3": 7.19, "volume_Å3_per_atom": 12.76, "magnetic_order": "ferromagnetic", "kind_of_order_is_decided_in_this_method": false, "net_moment_μB_per_formula_unit": 14.0, "formation_energy_with_spin_orbit_eV_per_atom": -3.612, "band_gap_with_spin_orbit_eV": 0.05, "dimensions_of_bonding": 3, "is_polar": false, "nearest_neighbours_Å": {"Zr–O": 2.05, "Am–O": 2.52}, "neighbours": {"Am": "8 O at 2.52 to 2.62 Å", "Zr1": "6 O at 2.11 Å [ZrO₆ octahedron, angles 86 to 94°]", "Zr2": "7 O at 2.05 to 2.30 Å", "O1": "3 Zr at 2.08 Å and 1 Am at 2.60 Å", "O2": "3 Zr at 2.11 Å and 1 Am at 2.52 Å", "O3": "2 Zr at 2.05 and 2.11 Å (140° apart) and 2 Am at 2.57 and 2.62 Å", "O4": "4 Zr at 2.17 to 2.30 Å"}, "shortest_distances_of_other_pairs_Å": {"Zr–Zr": 3.43, "Am–Zr": 3.69, "Am–Am": 3.71}, "lowest_mixture_of_other_formulas": [{"formula": "ZrO2", "space_group": "P2_1/c", "share_of_atoms": 0.6, "formation_energy_eV_per_atom": -3.742, "structure_is_from": "the Materials Project"}, {"formula": "AmZrO3", "space_group": "Pnma", "share_of_atoms": 0.4, "formation_energy_eV_per_atom": -3.442, "structure_is_by_analogy": true}], "energy_above_that_mixture_meV_per_atom": 1}, "notes_on_the_results": {"notes": ["Through its 8 O, Am shares edges with 3 Am and 9 Zr. Through its 6 O, Zr1 shares edges with 6 Am, and corners with 6 Zr (Zr–O–Zr 140°). Through its 7 O, Zr2 shares edges with 2 Am and 7 Zr, and corners with 3 Zr.", "The formation energy is relative to distorted double hcp Am (antiferromagnetic in r²SCAN, unlike the real metal), ω-Zr (lower in r²SCAN than its usual form) and O₂ molecules.", "The relaxed crystal is itself among the listed phases, one built by analogy with a form of Sr₂Zr₇O₁₆.", "The magnetic order is undecided, since the lowest states are too close to rank with confidence.", "The band gap is indirect, from the zone-boundary point k = (0, 0, 1.5) to a point near k = (0.68, −0.35, 0.11). Both edges of the gap belong to the majority spin. The least direct gap within one spin lies at a point near k = (0.68, −0.35, 0.11). r²SCAN puts the filled 5f levels of americium too high and the empty ones too low, so the real gap may be much wider than r²SCAN's, as it was by 1.5 to 2 eV in our tests of three dioxides. Here k is in the reciprocal axes of the conventional cell."]}, "run_times": {"relaxation_and_ground_state": ["r²SCAN single point (25 atoms, 32 k-points, spin-polarised): 63 s on 4 vCPUs (Intel Xeon).", "r²SCAN single point, 15 runs (spin-polarised): from 22 s (25 atoms, 98 k-points, light settings) to 4.3 min (50 atoms, 64 k-points, light settings) on 16 vCPUs, summing to 27 min.", "r²SCAN relaxation (25 atoms, 81 k-points, spin-polarised, 7 steps): 1.8 min on 16 vCPUs (Intel Xeon).", "r²SCAN single point with band energies, 3 runs (25 atoms, spin-polarised): from 46 s (49 k-points, bands at 16 k-points) to 2.0 min (196 k-points, bands at 70 k-points) on 16 vCPUs (Intel Xeon), summing to 4.2 min.", "r²SCAN+SOC single point with band energies, 2 runs (25 atoms, 49 k-points): 3.1 min (bands at 16 k-points) and 16 min (with a search for the band edges over many further k-points) on 16 vCPUs (Intel Xeon).", "Together these used 14 vCPU-hours."]}}